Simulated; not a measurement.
{"formula": "Zn2NpO2(PO4)2", "space_group": "C2/m", "property": "orbital make-up of the electronic states", "method": {"name": "r²SCAN+U (U = 1 eV on Np), with Löwdin's projections of the states", "program": "dft", "known_error": "We haven't tested it with a U on an f shell, and without a U another choice of orbitals often changes a share by 10 to 60% of itself, and typically moves a centre by 0.1 eV, or by 0.3 for an early metal's d and 0.7 for a metal's p."}, "notes": ["The DFT code projects the states on free atoms' orbitals, made orthogonal by Löwdin's method, and our own script averages over energy, so counts and shares are approximate.", "A shell's centre is the mean energy of the middle 80% of its filled states, over all its element's atoms, and its marks are the means around their 10% and 90% points. Its count includes its share of the bonds, so a formally empty shell has one too.", "What a shell has below the lowest energy that is counted, as in the 2s bands of N, O and F, is left out, so its count can be short.", "In our tests against measurement (in arXiv:1505.05245 and arXiv:2007.11150), r²SCAN put the d states of Zn and Cd 1.6 to 3.2 eV too high.", "Energies are from the valence-band top, and states are counted down to −12 eV, or −17 for Zn 3d. A shell may have gaps between its marks, so its centre is a mean and needn't be a level. Weight in a distant band can pull a mark far out, and the centre too.", "The U lowers the filled states of the shell that it acts on and raises the empty ones, so these figures depend on its size.", "In reality the 5f states of Np are much changed by spin–orbit coupling and by correlation, which are left out, so their figures are only a rough guide.", "The shares of the highest filled and the lowest empty state are means over any states that are degenerate with them. Those within 0.3 eV can differ, since a flatter band nearby can outweigh that state.", "The rest of the states lies in shells that aren't named, such as most elements' outer s, or in no orbital, as between the atoms. Most metals' empty p shells aren't projected on, so their neighbours' counts and shares take in part of that weight.", "The d shell of Np is wide enough to take in part of the neighbours' states, so its weight in the filled states can be too high.", "The remaining notes are on the crystal's structure and ground state.", "The ground state's moments on neptunium are the spins alone, without the orbital moments that spin–orbit coupling brings. The real moments on neptunium, and their order, may be quite different, or they may vanish.", "With spin–orbit coupling a gap in r²SCAN+U is usually too narrow, so it needn't be nearer the real one than the gap without.", "r²SCAN+U can choose the wrong magnetic order, or give one to a crystal that really has none."], "caution": "The crystal's structure or ground state is in some doubt; see the notes after the results.", "structure": {"cell": {"a": 13.935, "b": 5.699, "c": 5.129, "beta": 110.62}, "sites": [["Zn", "4e", 0.25, 0.25, 0], ["Np", "2a", 0, 0, 0], ["P", "4i", 0.3649, 0, 0.614], ["O", "4i", 0.1172, 0, 0.9131], ["O", "4i", 0.2861, 0, 0.7635], ["O", "4i", 0.3099, 0, 0.2961], ["O", "8j", 0.0683, 0.2794, 0.3048]], "relaxed_in": "r²SCAN+U (U = 1 eV on Np)", "starting_structure": "a guess, made by putting other elements into another crystal's structure, and relaxing or resizing it with learned potentials"}, "values": {"filled_shells": {"Zn 3d": {"electrons_per_atom": 9.9, "centre_eV": -4.33, "lower_mark_eV": -5.6, "upper_mark_eV": -2.4}, "Np 6d": {"electrons_per_atom": 1.6, "centre_eV": -4.01, "lower_mark_eV": -6.7, "upper_mark_eV": -1.9}, "Np 5f": {"electrons_per_atom": 3.6, "centre_eV": -1.75, "lower_mark_eV": -4.1, "upper_mark_eV": -0.6}, "P 3p": {"electrons_per_atom": 1.0, "centre_eV": -5.18, "lower_mark_eV": -6.6, "upper_mark_eV": -2.5}, "O 2p": {"electrons_per_atom": 4.9, "centre_eV": -2.98, "lower_mark_eV": -6.4, "upper_mark_eV": -0.7}}, "shares_within_0.3_eV_of_the_valence_band_top_percent": {"O 2p": 83, "Zn 3d": 12, "Np 5f": 3, "the rest": 2}, "shares_within_0.3_eV_of_the_conduction_band_bottom_percent": {"Np 5f": 85, "O 2p": 11, "P 3p": 1, "the rest": 4}, "shares_of_the_highest_filled_state_percent": {"O 2p": 84, "Zn 3d": 14, "the rest": 1}, "shares_of_the_lowest_empty_state_percent": {"Np 5f": 91, "O 2p": 4, "P 3p": 1, "the rest": 4}, "other_spins_edge_below_the_valence_band_top_eV": 0.02, "other_spins_edge_above_the_conduction_band_bottom_eV": 0.33, "top_and_bottom_have_opposite_spins": false}, "ground_state": {"method": "r²SCAN+U", "program": "dft", "energy_above_hull_meV_per_atom": 0, "magnetic_order": "ferromagnetic", "kind_of_order_is_decided_in_this_method": false}, "notes_on_the_results": {"notes": ["The remaining notes are on the crystal's structure and ground state.", "The crystal's relaxation began in space group C2 with 15 atoms in the primitive cell, and ended within 0.03 Å of the higher symmetry of space group C2/m.", "The magnetic order is undecided, since the lowest states are too close to rank with confidence.", "The gap depends on the order: in r²SCAN+U and on the same k-points, another state, with opposed spins and no net moment, has a gap that is 0.14 eV wider.", "The electrons with a U may settle in several states, and this is the lowest that a search found in this cell."]}, "run_times": {"this_property": ["r²SCAN+U single point with density of states (15 atoms, 5×5×5 k-mesh, 1,452-point k-mesh for the density of states, spin-polarised): 68 s on 16 vCPUs (AMD EPYC)."]}}